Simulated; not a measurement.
{"material": "amorphous Al₀.₇Sc₀.₃O₁.₅ on monolayer MoTe₂", "family": "amorphous insulators on monolayer channels", "design": {"channel": "MoTe2", "host": "Al", "guest": "Sc", "share": 0.3, "nitrogen": 0}, "what": "one periodic stack of amorphous Al₀.₇Sc₀.₃O₁.₅ and monolayer MoTe₂, with two interfaces", "formula": "Al45Mo12Sc19H8O100Te24", "method": "A stack is periodic, with one perfect trigonal prismatic sheet of 12 formula units between the two faces of a film of the insulator. The film was melted and quenched alone by the learned potential PET-MAD, with every mass set to 25 u, and four hydrogens on each face, which extra anions balance (two H₂O in an oxide). Restraints kept it within 21 Å, the anions apart, and each hydrogen on an anion near its face. That potential, with D3's dispersion, laid the sheet on the film and set the stack's height. Then r²SCAN+rVV10 relaxed its atoms for up to about eight steps at Γ, and r²SCAN at one other k-point lined up the sheet and the film's middle by the potentials at their atoms. The insulator's edges are medians over 6 cells of the glass alone, which PET-MAD quenched and r²SCAN relaxed. They are from PBE0 with 1/ε∞ of exact exchange, in one snapshot of PET-MAD's zero-point and 300 K vibrations. The sheet is cut from the 2H crystal, as r²SCAN+rVV10 relaxes that. Its edges are the free sheet's in HSE06, each moved as spin–orbit coupling moves r²SCAN's. The code is our DFT code, but for the crystal, the spin–orbit shifts and the glass's ε∞, which are VASP's.", "check_against_measurements": {"summary": "This method failed its check, against 20 barriers for holes by photoemission on MoS₂ and WS₂ of one or more layers. A change of insulator was 1.31 eV off (root mean square), where 0.5 was allowed and predicting no change gives 1.28. The values were 1.0 eV off, and the worst, one each of TiO₂ and ZnO, 2.5 eV. Three changes of channel on silica were 0.95 eV off, against 0.57. Six conduction edges by internal photoemission were from 0.4 eV too low to 1.4 eV too high. These figures are from before hydrogen was tethered to the anions in the melt. The channel's gap, which the barrier for electrons subtracts, is unchecked, as are the density, the permittivity and the bonds.", "properties": {}}, "caveats": ["The barriers rest on the dipoles of the film's faces, which the potential and the assumed amount of hydrogen set, and the standard errors leave that out. The potential feels no long-range field, and nothing keeps a film unpolarised. So a stack's barriers are for the film's middle, between faces whose own can differ by 2 eV. An insulator that is grown on a sheet may meet it quite differently, and its screening of the sheet's gap isn't included.", "A stack has a gap if r²SCAN gives it over 0.3 eV at its one k-point. The others are averaged in, and the mean is unsound if they are the majority.", "By our own rule, a cell is partly crystallised if its cations' strongest Bragg peak is over half a perfect crystal's. Glassy ones have 0.15 to 0.4 of it, and some lie between.", "The hybrid's gaps of these glasses can miss those of real films by about 2 eV either way. Silica's is 9.9 eV against a measured 8.9 (Afanas'ev and Stesmans, 2000).", "The quick quench leaves defects in some films, such as molecules of water, or silicon with under four anions."], "this_stack": {"electron_barrier_ev": 1.945, "hole_barrier_ev": 3.458, "r2scan_gap_at_one_k_point_ev": 1.472}, "mean_of_all_stacks": {"electron_barrier_ev": 1.855, "hole_barrier_ev": 3.55, "percent_with_a_gap": 100.0}, "partly_crystallised": false, "strongest_bragg_peak_of_the_cations": 0.169, "closest_pair_across_without_hydrogen": {"atoms": "Te–O", "angstrom": 3.07}, "hydrogens_on_no_anion": 0, "quench_ps": 14.7, "structure_from_learned_potential": {"lattice_angstrom": [[12.271, 0.0, 0.0], [-6.135, 10.627, 0.0], [0.0, 0.0, 25.626]], "sites_fractional": [["Mo", 0.1753, 0.6634, 0.0625], ["Te", 0.8414, 0.3297, 0.9923], ["Te", 0.8415, 0.3303, 0.1316], ["Mo", 0.342, 0.9976, 0.0627], ["Te", 0.0092, 0.6645, 0.9924], ["Te", 0.0088, 0.6634, 0.1326], ["Mo", 0.1722, 0.1622, 0.0623], ["Te", 0.8419, 0.8314, 0.9933], ["Te", 0.8419, 0.8311, 0.1331], ["Mo", 0.3418, 0.4993, 0.0631], ["Te", 0.0079, 0.1636, 0.992], ["Te", 0.009, 0.1655, 0.1332], ["Mo", 0.5087, 0.8298, 0.0634], ["Te", 0.1761, 0.4975, 0.9921], ["Te", 0.1754, 0.4978, 0.1333], ["Mo", 0.511, 0.3308, 0.0634], ["Te", 0.1744, 0.9965, 0.9926], ["Te", 0.1745, 0.9969, 0.1324], ["Mo", 0.6751, 0.6643, 0.0631], ["Te", 0.3436, 0.331, 0.9947], ["Te", 0.3399, 0.3294, 0.1311], ["Mo", 0.8429, 0.9986, 0.0633], ["Te", 0.5088, 0.6642, 0.9928], ["Te", 0.5084, 0.6633, 0.1337], ["Mo", 0.6743, 0.1632, 0.0628], ["Te", 0.3428, 0.8306, 0.9929], ["Te", 0.3414, 0.8303, 0.1329], ["Mo", 0.8428, 0.498, 0.062], ["Te", 0.5086, 0.164, 0.9928], ["Te", 0.508, 0.163, 0.1333], ["Mo", 0.008, 0.8302, 0.0628], ["Te", 0.6751, 0.498, 0.9924], ["Te", 0.6779, 0.4985, 0.1326], ["Mo", 0.0097, 0.3313, 0.0623], ["Te", 0.6753, 0.9964, 0.9933], ["Te", 0.6751, 0.9974, 0.1334], ["O", 0.3925, 0.9737, 0.6611], ["Al", 0.6326, 0.7294, 0.542], ["O", 0.5126, 0.6907, 0.6988], ["Al", 0.8642, 0.3069, 0.2964], ["O", 0.7697, 0.2532, 0.6318], ["O", 0.4893, 0.9198, 0.5316], ["O", 0.0799, 0.2776, 0.4352], ["O", 0.3555, 0.0979, 0.4877], ["Sc", 0.9585, 0.515, 0.419], ["Al", 0.2686, 0.6617, 0.4622], ["O", 0.4954, 0.6159, 0.5784], ["O", 0.7296, 0.311, 0.2703], ["O", 0.9073, 0.8925, 0.6233], ["O", 0.2919, 0.6308, 0.7625], ["Al", 0.81, 0.9611, 0.6308], ["O", 0.6846, 0.479, 0.425], ["Al", 0.0555, 0.1291, 0.4147], ["Al", 0.2989, 0.7017, 0.3415], ["O", 0.5508, 0.795, 0.8091], ["Al", 0.4513, 0.4535, 0.2516], ["O", 0.1472, 0.1359, 0.4735], ["Al", 0.1723, 0.6646, 0.7529], ["O", 0.1544, 0.3565, 0.5455], ["Sc", 0.7021, 0.4734, 0.2657], ["Al", 0.2141, 0.3068, 0.4919], ["O", 0.33, 0.4822, 0.2371], ["O", 0.4706, 0.4076, 0.6149], ["Al", 0.6016, 0.2279, 0.3143], ["Al", 0.4095, 0.9033, 0.5967], ["Al", 0.7835, 0.3314, 0.6906], ["O", 0.2059, 0.2524, 0.6382], ["O", 0.4476, 0.1361, 0.2956], ["O", 0.0326, 0.8653, 0.3852], ["O", 0.1747, 0.9867, 0.6725], ["Al", 0.1693, 0.4371, 0.4102], ["Al", 0.5567, 0.429, 0.382], ["Al", 0.4589, 0.5816, 0.4377], ["O", 0.4453, 0.0726, 0.5755], ["O", 0.8119, 0.3586, 0.4485], ["O", 0.7385, 0.6708, 0.6623], ["Al", 0.9354, 0.726, 0.33], ["O", 0.3685, 0.3309, 0.2995], ["Al", 0.6396, 0.9545, 0.5585], ["O", 0.6618, 0.8634, 0.5062], ["O", 0.5224, 0.5545, 0.3802], ["Sc", 0.5806, 0.8812, 0.4449], ["Sc", 0.0955, 0.7373, 0.5482], ["O", 0.6693, 0.8474, 0.599], ["Al", 0.2918, 0.0162, 0.6226], ["O", 0.0243, 0.3594, 0.6373], ["O", 0.2447, 0.8638, 0.5855], ["O", 0.8456, 0.7854, 0.4522], ["O", 0.9778, 0.4298, 0.2531], ["O", 0.1054, 0.6259, 0.6855], ["Al", 0.6117, 0.1278, 0.4162], ["Al", 0.3598, 0.6309, 0.5845], ["Sc", 0.5504, 0.5636, 0.6608], ["O", 0.9728, 0.7653, 0.7211], ["O", 0.9422, 0.416, 0.3493], ["O", 0.2355, 0.7867, 0.463], ["O", 0.5889, 0.9878, 0.6233], ["O", 0.0908, 0.494, 0.463], ["Sc", 0.5739, 0.1448, 0.6339], ["Sc", 0.1306, 0.9256, 0.7429], ["O", 0.7045, 0.4785, 0.8023], ["O", 0.6673, 0.835, 0.3897], ["O", 0.4314, 0.709, 0.4449], ["O", 0.2731, 0.6102, 0.5273], ["Sc", 0.8131, 0.2132, 0.4888], ["O", 0.2275, 0.6002, 0.3954], ["Al", 0.933, 0.2561, 0.7861], ["O", 0.6822, 0.8938, 0.2943], ["O", 0.7285, 0.9162, 0.6914], ["O", 0.8859, 0.5923, 0.2813], ["O", 0.4103, 0.7682, 0.6214], ["O", 0.5502, 0.2353, 0.4158], ["Al", 0.5598, 0.4608, 0.7837], ["Al", 0.0121, 0.5526, 0.306], ["O", 0.2305, 0.0961, 0.2586], ["O", 0.4739, 0.9876, 0.4389], ["O", 0.1267, 0.0657, 0.7954], ["O", 0.2388, 0.8332, 0.7503], ["O", 0.3267, 0.8475, 0.3531], ["Al", 0.2803, 0.3056, 0.3546], ["Al", 0.8422, 0.7309, 0.6085], ["Al", 0.9676, 0.6445, 0.68], ["Sc", 0.6029, 0.7054, 0.3237], ["O", 0.0782, 0.2543, 0.7752], ["O", 0.0332, 0.598, 0.7884], ["O", 0.6516, 0.1387, 0.35], ["O", 0.7636, 0.8173, 0.7827], ["O", 0.4165, 0.3073, 0.7894], ["O", 0.6814, 0.7036, 0.8875], ["O", 0.2124, 0.0822, 0.5799], ["O", 0.7216, 0.0748, 0.4312], ["Al", 0.8848, 0.231, 0.5986], ["O", 0.9487, 0.647, 0.4747], ["Sc", 0.8616, 0.469, 0.7857], ["O", 0.6002, 0.5764, 0.2705], ["O", 0.2183, 0.4072, 0.346], ["O", 0.6274, 0.1838, 0.4939], ["O", 0.9069, 0.0158, 0.3931], ["Al", 0.6387, 0.7201, 0.8258], ["O", 0.8548, 0.085, 0.7893], ["Al", 0.2004, 0.0493, 0.5118], ["Sc", 0.7564, 0.6071, 0.4817], ["O", 0.644, 0.4226, 0.5198], ["O", 0.8503, 0.494, 0.6999], ["Al", 0.3918, 0.9366, 0.7268], ["O", 0.1804, 0.6007, 0.2952], ["O", 0.0917, 0.8887, 0.5038], ["Al", 0.999, 0.0851, 0.7717], ["O", 0.9228, 0.3478, 0.8372], ["O", 0.7466, 0.6824, 0.5541], ["O", 0.5214, 0.9112, 0.7263], ["Al", 0.1098, 0.5286, 0.6374], ["Sc", 0.8347, 0.8118, 0.7148], ["O", 0.9358, 0.329, 0.5407], ["Al", 0.3336, 0.2554, 0.6016], ["O", 0.4104, 0.6608, 0.3172], ["Al", 0.5537, 0.8426, 0.6649], ["O", 0.0484, 0.8496, 0.2875], ["Sc", 0.5093, 0.4572, 0.5415], ["O", 0.3923, 0.3079, 0.4018], ["O", 0.3951, 0.0751, 0.7554], ["O", 0.1581, 0.1484, 0.362], ["Al", 0.9997, 0.8037, 0.4497], ["O", 0.9306, 0.1175, 0.6244], ["O", 0.3382, 0.3063, 0.5323], ["O", 0.5728, 0.6055, 0.4865], ["Al", 0.0904, 0.4618, 0.5304], ["O", 0.3937, 0.1827, 0.6458], ["O", 0.3037, 0.4488, 0.4509], ["O", 0.6111, 0.3801, 0.329], ["O", 0.5013, 0.3492, 0.2247], ["Sc", 0.2389, 0.2563, 0.8088], ["Al", 0.6644, 0.3433, 0.4659], ["Al", 0.8208, 0.848, 0.3948], ["O", 0.7739, 0.1021, 0.5528], ["Sc", 0.4665, 0.2596, 0.7149], ["O", 0.5441, 0.4483, 0.7148], ["O", 0.6174, 0.2497, 0.7004], ["Al", 0.3863, 0.1686, 0.4244], ["Al", 0.4726, 0.0531, 0.5084], ["Sc", 0.765, 0.0431, 0.3489], ["Al", 0.1586, 0.3537, 0.6151], ["O", 0.0776, 0.5694, 0.5756], ["Al", 0.3164, 0.9004, 0.4131], ["O", 0.2249, 0.3045, 0.8772], ["Al", 0.3924, 0.219, 0.2637], ["Al", 0.2734, 0.521, 0.2911], ["O", 0.2514, 0.5177, 0.6291], ["Sc", 0.071, 0.0602, 0.6428], ["O", 0.8519, 0.3036, 0.7449], ["Sc", 0.1696, 0.9951, 0.3361], ["O", 0.8002, 0.7424, 0.3427], ["O", 0.5185, 0.5792, 0.7959], ["O", 0.9627, 0.6945, 0.6131], ["O", 0.2895, 0.0254, 0.3937], ["O", 0.9819, 0.9981, 0.7155], ["Al", 0.4464, 0.6697, 0.7634], ["O", 0.8693, 0.1707, 0.3018], ["Sc", 0.6854, 0.9365, 0.7657], ["O", 0.0111, 0.6488, 0.3618], ["H", 0.0529, 0.8388, 0.2507], ["H", 0.946, 0.4342, 0.2193], ["H", 0.6935, 0.9196, 0.2583], ["H", 0.1702, 0.117, 0.245], ["H", 0.9862, 0.3865, 0.8637], ["H", 0.4058, 0.0926, 0.7921], ["H", 0.2898, 0.3429, 0.9032], ["H", 0.7467, 0.6826, 0.89]]}, "structure_after_r2scan": {"lattice_angstrom": [[12.271, 0.0, 0.0], [-6.135, 10.627, 0.0], [0.0, 0.0, 25.626]], "sites_fractional": [["Mo", 0.1714, 0.6001, 0.0599], ["Te", 0.852, 0.2806, 0.9955], ["Te", 0.8534, 0.2819, 0.1233], ["Mo", 0.3529, 0.9642, 0.0605], ["Te", 0.021, 0.6152, 0.9861], ["Te", 0.0206, 0.6158, 0.1325], ["Mo", 0.167, 0.096, 0.0591], ["Te", 0.8539, 0.7811, 0.9963], ["Te", 0.8533, 0.7817, 0.1241], ["Mo", 0.3505, 0.4624, 0.061], ["Te", 0.0177, 0.1136, 0.9856], ["Te", 0.0187, 0.1147, 0.1329], ["Mo", 0.5345, 0.7807, 0.0604], ["Te", 0.1863, 0.4488, 0.9868], ["Te", 0.1831, 0.4469, 0.1334], ["Mo", 0.5369, 0.2819, 0.0614], ["Te", 0.187, 0.9475, 0.9862], ["Te", 0.1845, 0.9469, 0.133], ["Mo", 0.671, 0.5994, 0.06], ["Te", 0.3542, 0.2809, 0.9984], ["Te", 0.3478, 0.2769, 0.123], ["Mo", 0.8525, 0.963, 0.0598], ["Te", 0.5164, 0.6124, 0.9875], ["Te", 0.5191, 0.6134, 0.1332], ["Mo", 0.67, 0.0988, 0.0604], ["Te", 0.3539, 0.7825, 0.9963], ["Te", 0.3528, 0.7813, 0.1247], ["Mo", 0.8543, 0.4646, 0.0591], ["Te", 0.5198, 0.1157, 0.9876], ["Te", 0.5195, 0.1148, 0.1344], ["Mo", 0.0354, 0.7814, 0.0596], ["Te", 0.6858, 0.4482, 0.9867], ["Te", 0.6909, 0.451, 0.133], ["Mo", 0.0343, 0.2806, 0.0591], ["Te", 0.6849, 0.9469, 0.987], ["Te", 0.6864, 0.9476, 0.1334], ["O", 0.3894, 0.984, 0.6621], ["Al", 0.6306, 0.7399, 0.5425], ["O", 0.5118, 0.7025, 0.6995], ["Al", 0.8613, 0.3169, 0.296], ["O", 0.7674, 0.2635, 0.6325], ["O", 0.4867, 0.9302, 0.5322], ["O", 0.0809, 0.2877, 0.4353], ["O", 0.3539, 0.1086, 0.4887], ["Sc", 0.9564, 0.5247, 0.4188], ["Al", 0.2665, 0.6722, 0.4627], ["O", 0.493, 0.6266, 0.5786], ["O", 0.7254, 0.3188, 0.2711], ["O", 0.9039, 0.9026, 0.6251], ["O", 0.2897, 0.6419, 0.7628], ["Al", 0.8074, 0.9728, 0.6308], ["O", 0.6817, 0.4897, 0.4255], ["Al", 0.0546, 0.138, 0.4146], ["Al", 0.2936, 0.7122, 0.3417], ["O", 0.549, 0.8066, 0.8089], ["Al", 0.4512, 0.4648, 0.2517], ["O", 0.1457, 0.1455, 0.4739], ["Al", 0.1693, 0.6751, 0.7534], ["O", 0.1516, 0.3663, 0.5457], ["Sc", 0.7002, 0.4822, 0.2652], ["Al", 0.2113, 0.317, 0.4917], ["O", 0.3308, 0.4948, 0.2383], ["O", 0.4672, 0.4188, 0.6151], ["Al", 0.5974, 0.2371, 0.3148], ["Al", 0.4069, 0.9139, 0.5976], ["Al", 0.7822, 0.343, 0.6912], ["O", 0.2035, 0.2628, 0.6387], ["O", 0.4426, 0.1471, 0.2963], ["O", 0.0347, 0.8765, 0.3851], ["O", 0.1728, 0.9984, 0.6736], ["Al", 0.1686, 0.4478, 0.4106], ["Al", 0.555, 0.4409, 0.3818], ["Al", 0.4572, 0.593, 0.438], ["O", 0.4431, 0.0826, 0.5765], ["O", 0.8089, 0.368, 0.4488], ["O", 0.7359, 0.6812, 0.663], ["Al", 0.9344, 0.7376, 0.3304], ["O", 0.3666, 0.3404, 0.2991], ["Al", 0.6367, 0.9645, 0.559], ["O", 0.6598, 0.8738, 0.507], ["O", 0.5207, 0.566, 0.3807], ["Sc", 0.5789, 0.8924, 0.4457], ["Sc", 0.0927, 0.7478, 0.549], ["O", 0.6661, 0.8572, 0.5999], ["Al", 0.2894, 0.027, 0.6238], ["O", 0.0221, 0.37, 0.6375], ["O", 0.2421, 0.8745, 0.5864], ["O", 0.8453, 0.7962, 0.4523], ["O", 0.9732, 0.439, 0.2528], ["O", 0.1029, 0.6369, 0.6859], ["Al", 0.6089, 0.1377, 0.417], ["Al", 0.3573, 0.6415, 0.5849], ["Sc", 0.5477, 0.5734, 0.6616], ["O", 0.9708, 0.7771, 0.7215], ["O", 0.9381, 0.4256, 0.3491], ["O", 0.2331, 0.7972, 0.4637], ["O", 0.586, 0.9979, 0.6238], ["O", 0.0873, 0.5019, 0.4633], ["Sc", 0.5724, 0.1554, 0.6346], ["Sc", 0.1278, 0.9365, 0.7442], ["O", 0.7008, 0.4873, 0.8019], ["O", 0.6647, 0.8443, 0.3908], ["O", 0.4293, 0.7201, 0.4454], ["O", 0.2703, 0.6211, 0.5278], ["Sc", 0.8109, 0.2239, 0.4892], ["O", 0.225, 0.611, 0.3961], ["Al", 0.9306, 0.2677, 0.7877], ["O", 0.6811, 0.9042, 0.295], ["O", 0.7271, 0.9291, 0.6915], ["O", 0.8836, 0.6028, 0.2816], ["O", 0.4081, 0.7786, 0.622], ["O", 0.5475, 0.2451, 0.4167], ["Al", 0.5561, 0.4708, 0.7846], ["Al", 0.008, 0.5623, 0.3056], ["O", 0.2285, 0.1051, 0.2573], ["O", 0.4709, 0.9967, 0.4391], ["O", 0.1248, 0.0757, 0.7962], ["O", 0.2352, 0.8437, 0.7509], ["O", 0.3156, 0.8566, 0.353], ["Al", 0.2778, 0.3144, 0.354], ["Al", 0.8394, 0.741, 0.6093], ["Al", 0.9652, 0.6558, 0.6809], ["Sc", 0.6007, 0.7161, 0.3238], ["O", 0.0771, 0.266, 0.7795], ["O", 0.0296, 0.6096, 0.7883], ["O", 0.6464, 0.1467, 0.3506], ["O", 0.762, 0.8305, 0.7824], ["O", 0.413, 0.3173, 0.7903], ["O", 0.6849, 0.7253, 0.8879], ["O", 0.2107, 0.0923, 0.5806], ["O", 0.7193, 0.0851, 0.4317], ["Al", 0.8828, 0.242, 0.599], ["O", 0.9472, 0.6572, 0.4749], ["Sc", 0.8584, 0.479, 0.7868], ["O", 0.6, 0.586, 0.2722], ["O", 0.2181, 0.4183, 0.3466], ["O", 0.6249, 0.193, 0.4943], ["O", 0.9048, 0.0262, 0.3937], ["Al", 0.6382, 0.7331, 0.826], ["O", 0.8532, 0.0968, 0.7893], ["Al", 0.1983, 0.0591, 0.5125], ["Sc", 0.7553, 0.6181, 0.4821], ["O", 0.6411, 0.4327, 0.5201], ["O", 0.8471, 0.5052, 0.7], ["Al", 0.3887, 0.9466, 0.7276], ["O", 0.1763, 0.6092, 0.2958], ["O", 0.0892, 0.8984, 0.5045], ["Al", 0.998, 0.0971, 0.773], ["O", 0.9102, 0.3544, 0.8382], ["O", 0.745, 0.6935, 0.5545], ["O", 0.5189, 0.9222, 0.7262], ["Al", 0.1072, 0.5391, 0.638], ["Sc", 0.8331, 0.8246, 0.7145], ["O", 0.9331, 0.3394, 0.5412], ["Al", 0.3313, 0.2658, 0.6021], ["O", 0.4075, 0.6739, 0.3182], ["Al", 0.552, 0.8533, 0.6653], ["O", 0.0463, 0.8598, 0.2875], ["Sc", 0.5061, 0.4677, 0.5415], ["O", 0.3904, 0.3193, 0.402], ["O", 0.3937, 0.0857, 0.7563], ["O", 0.1572, 0.157, 0.3619], ["Al", 0.9994, 0.8142, 0.4494], ["O", 0.9292, 0.1284, 0.6242], ["O", 0.335, 0.3163, 0.5328], ["O", 0.5713, 0.6168, 0.4869], ["Al", 0.088, 0.4722, 0.5307], ["O", 0.3924, 0.1943, 0.6467], ["O", 0.3026, 0.4609, 0.4519], ["O", 0.6088, 0.3898, 0.3294], ["O", 0.5009, 0.3612, 0.2244], ["Sc", 0.2376, 0.2648, 0.8124], ["Al", 0.662, 0.3538, 0.4662], ["Al", 0.8186, 0.8587, 0.3953], ["O", 0.7713, 0.1119, 0.5534], ["Sc", 0.464, 0.2687, 0.7164], ["O", 0.5393, 0.457, 0.7155], ["O", 0.6161, 0.2599, 0.7011], ["Al", 0.384, 0.1803, 0.4253], ["Al", 0.4703, 0.0634, 0.5092], ["Sc", 0.7624, 0.0539, 0.3491], ["Al", 0.1561, 0.3636, 0.6153], ["O", 0.0744, 0.5791, 0.5761], ["Al", 0.3126, 0.9108, 0.4138], ["O", 0.2316, 0.3011, 0.8834], ["Al", 0.3895, 0.2298, 0.2622], ["Al", 0.2721, 0.5326, 0.2917], ["O", 0.2489, 0.528, 0.6293], ["Sc", 0.0691, 0.0708, 0.6436], ["O", 0.8543, 0.3178, 0.7449], ["Sc", 0.1731, 0.0053, 0.3346], ["O", 0.7992, 0.7538, 0.3436], ["O", 0.5173, 0.591, 0.7967], ["O", 0.9606, 0.7058, 0.6139], ["O", 0.2882, 0.0373, 0.395], ["O", 0.9811, 0.0112, 0.7164], ["Al", 0.4444, 0.6808, 0.7642], ["O", 0.8682, 0.1818, 0.303], ["Sc", 0.6831, 0.9486, 0.7658], ["O", 0.008, 0.6583, 0.3622], ["H", 0.0487, 0.85, 0.2504], ["H", 0.9437, 0.4434, 0.2186], ["H", 0.6933, 0.9281, 0.2588], ["H", 0.1661, 0.1205, 0.2416], ["H", 0.9553, 0.3794, 0.8706], ["H", 0.3999, 0.0998, 0.7934], ["H", 0.2951, 0.3195, 0.9097], ["H", 0.7657, 0.7324, 0.8931]]}, "definitions": "The barrier for holes is the channel's valence edge less the insulator's, and that for electrons is the insulator's conduction edge less the channel's. By our own rule, the glass's valence edge passes over one filled level for every 20 anions, which in oxides usually puts it 0.2 to 0.7 eV under the highest, and with nitrogen can put it further. Its conduction edge passes over up to as many empty levels that are spread over fewer than ten atoms.", "run_times": ["r²SCAN and HSE06 on the channel in our DFT code, 2 runs (3 to 12 atoms): 17 to 235 s each on 16 vCPUs (AMD EPYC, Intel Xeon).", "melt, quench and vibrations of the glass with PET-MAD, 6 runs (115 atoms): 1,125 to 2,298 s each on 4 vCPUs (AMD EPYC, Intel Xeon).", "r²SCAN relaxation of the glass in our DFT code, 6 runs (115 atoms): 76 to 217 s each on 16 vCPUs (AMD EPYC, Intel Xeon).", "levels of the glass in our DFT code, once with HSE06 and twice with dielectric-dependent PBE0, 6 runs (115 atoms): 185 to 466 s each on 16 vCPUs (AMD EPYC, Intel Xeon).", "melt and quench of the film with PET-MAD, 16 runs (172 atoms): 2,615 to 3,579 s each on 4 vCPUs (AMD EPYC).", "relaxation of the sheet on the film with PET-MAD and D3, 16 runs (208 atoms): 387 to 1,013 s each on 4 vCPUs (AMD EPYC, Intel Xeon).", "r²SCAN+rVV10 relaxation of the stack in our DFT code, 16 runs (208 atoms): 104 to 449 s each on 16 vCPUs (AMD EPYC, Intel Xeon)."]}